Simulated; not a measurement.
{"fragment": "CHCHCHCO", "formula": "C4H3O", "face": "Cu(111)", "about": "Part of a network of reactions for the thermal atomic layer deposition of Cu on itself. The slab was cut from the crystal at rev-vdW-DF2's lattice (a = 3.608 Å), and is 6.2 Å thick, with its lowest 50% of atoms held. In rev-vdW-DF2's tests of this slab with Cl, CO and an adatom, a finer k-mesh than the energies' moved an energy of adsorption by up to 0.02 eV (1.4%), a wider cell (where the site was the same) by 0.03 eV (2.2%), and more held layers by 0.04 eV (3.0%), where the percentages are of those energies' mean size.", "method": "Plane-wave PAW DFT. rev-vdW-DF2 made the structures and vibrations, from starts that learned potentials proposed, and r²SCAN+rVV10, optB88-vdW and RPBE are single points on those structures. optB88-vdW is close kin to rev-vdW-DF2, so their agreement shows little, and RPBE has no dispersion, so it binds large fragments too weakly. A star marks what is adsorbed. Each fragment is alone in its cell on a clean face, where a film that grows is crowded and rough. Energies are electronic, with no zero-point energy unless they say so. The slab is Cu64, with its lowest 32 atoms held, in a cell of 0.90 nm² by 22.5 Å, with a dipole correction. Its k-mesh is 2×2 shifted for structures and 4×4 shifted for energies, which are extrapolated from a Gaussian smearing of 0.2 eV. Each energy had a search for lower electronic states. rev-vdW-DF2's also tested for a magnet, and the other methods have spin only where it found one. Free molecules and solids were relaxed in rev-vdW-DF2 too, in cells and meshes of their own, and each method has one cutoff for them and the slab. Atoms count as bonded within 1.22 times the sum of their covalent radii plus 0.1 Å, and hollows of different stacking aren't told apart. Wavenumbers are with the slab held still, so by the reduced mass the stretch of a bond to one of its atoms is too low, by up to about half where that atom is much the lighter.", "search": "The learned potential PET-MAD relaxed 112 starts, which were made by docking it at random sites. It then tried 96 changes to the lowest. Another learned potential relaxed 144 more starts. DFT relaxed 5 of the proposed structures.", "known_errors": ["Against 9 binding energies of H, O and small molecules on Ru, Rh and Ir, derived from measurements, the mean absolute error was 0.33 eV (29% of the mean size) in rev-vdW-DF2, 0.49 (43%) in r²SCAN+rVV10, 0.33 (29%) in optB88-vdW and 0.29 (25%) in RPBE. In rev-vdW-DF2, all of them were too strong. RPBE's error is mostly that of NH₃ and two alkanes, which it binds too weakly or not at all. In rev-vdW-DF2, 7 differences between them of over 0.2 eV (0.61 on average) were 25% off, and 100% had the right sign. So rev-vdW-DF2 missed our pass mark (0.2 eV and 25%, with differences under 50% off and 85% right in sign). Trends between faces are barely tested. No measured case had a halogen, a precursor or a large ligand, or was on Mo or a compound.", "A random 75 early fragments were searched again, about three times as hard and from another seed. In rev-vdW-DF2 that found a state over 0.1 eV lower (3% of a mean formation energy) in 6 of them, by at most 0.8 eV. The larger ones among them had had about 50 to 65 starts on PET-MAD, where later ones have 112."], "first_starts_that_became_something_else_on_PET-MAD": {"cyclo[C(O)CHCHCH]*": 6, "cyclo[CH(CO)CHCH]*": 1, "[O][C]1[CH]2[CH][CH]12*": 1}, "formation_energy_eV": {"reaction": "4 CH4(g) + H2O(g) → CHCHCHCO* + 7.5 H2(g)", "rev-vdW-DF2": 6.38, "r²SCAN+rVV10": 6.69, "optB88-vdW": 6.3, "RPBE": 7.91, "range": "1.61 eV, 24% of their mean size (0.39 eV without RPBE)", "signs": "agree"}, "in_rev-vdW-DF2": {"bonded": "C to 3 Cu; C to 2 Cu; O to 1 Cu", "bonds_to_the_slab_Å": {"C1–Cu(s)": [2.02, 2.06, 2.23], "C7–Cu(s)": [1.98, 2.35], "O8–Cu(s)": [2.03]}, "own_bonds_Å": {"C1–H2": 1.11, "C1–C3": 1.41, "C3–H4": 1.1, "C3–C5": 1.4, "C5–H6": 1.1, "C5–C7": 1.41, "C7–O8": 1.29}, "bader_charge_e": -0.96, "bader_charges_e": {"C1": -0.44, "H2": 0.0, "C3": 0.0, "H4": 0.03, "C5": -0.03, "H6": 0.04, "C7": 0.48, "O8": -1.06}, "work_function_eV": {"clean": 5.02, "with_it": 4.74}, "d_band_centre_of_the_bonded_atoms_when_clean_eV": -2.44, "largest_move_of_a_slab_atom_Å": 0.12, "wavenumbers_cm-1": "64 89 114 236 255 272 283 370 387 510 647 689 757 916 959 1134 1216 1232 1307 1408 1435 2785 2995 3033", "poses_and_their_eV_above_it_on_the_structures_mesh": [["C to 3 Cu; C to 2 Cu; O to 1 Cu", 0.0], ["C to 3 Cu; C to 2 Cu; O to 1 Cu", 0.02], ["C to 3 Cu; C to 1 Cu; O to 1 Cu", 0.03], ["C to 3 Cu; C to 1 Cu (×2)", 0.25]], "structure_Å": "C1 0.00 0.00 1.55; H2 1.00 0.31 1.93; C3 -0.89 -0.04 2.65; H4 -0.44 0.23 3.61; C5 -2.25 -0.37 2.75; H6 -2.68 -0.38 3.76; C7 -3.14 -0.71 1.72; O8 -4.39 -0.95 1.93; Cu(s) 0.09 -1.42 0.12; Cu(s) -1.14 0.86 0.06; Cu(s) 1.37 0.85 0.01; Cu(s) -2.46 -1.39 -0.01; Cu(s) -3.69 0.83 0.03; Cu(s) -5.08 -1.42 0.08"}, "run_times": ["a search for a fragment's poses with the learned potential PET-MAD (72 atoms): 642 s on 16 vCPUs (AMD EPYC).", "relaxations with a learned potential, and not DFT (72 atoms): 17 s on one shared H100.", "rev-vdW-DF2 relaxation of a slab, 6 runs (64 to 72 atoms): 33 to 482 s each on 16 vCPUs (AMD EPYC, Intel Xeon).", "rev-vdW-DF2 single point on a slab, with a search for lower electronic states, 3 runs (64 to 72 atoms): 61 to 808 s each on 16 vCPUs (AMD EPYC, Intel Xeon).", "r²SCAN+rVV10 single point on a slab, with a search for lower electronic states, 2 runs (64 to 72 atoms): 156 to 176 s each on 16 vCPUs (AMD EPYC).", "optB88-vdW single point on a slab, with a search for lower electronic states, 2 runs (64 to 72 atoms): 51 to 264 s each on 16 vCPUs (AMD EPYC, Intel Xeon).", "RPBE single point on a slab, with a search for lower electronic states, 2 runs (64 to 72 atoms): 42 to 110 s each on 16 vCPUs (AMD EPYC, Intel Xeon).", "rev-vdW-DF2 force constants of an adsorbate by finite differences in the DFT code, 2 runs (72 atoms): 283 to 595 s each on 16 vCPUs (AMD EPYC, Intel Xeon)."]}